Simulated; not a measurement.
{"subject": "Diffusion of one Cr adatom at a B step (with a triangular microfacet) of Os(0001)", "series": ["Adatoms at a B step (with a triangular microfacet) of Os(0001), in which the adatom changes", "Cr adatoms at a B step (with a triangular microfacet) of metals' close-packed faces, in which the substrate's metal changes"], "substrate": "The cell has Os₁₀₈ and one adatom, in 8.19 × 19.40 Å at 90°, and is 24.8 Å high. It was cut from the hcp crystal (a = 2.731 Å in r²SCAN+rVV10, and r²SCAN+rVV10's c/a of 1.578), with close-packed rows along x, and its lowest 54 atoms are held. The slab is the vicinal (1 0 -1 8) face, whose straight steps have no kinks and lie only four or five rows apart. The clean slab was relaxed in each semilocal method, also from one random shake, which found nothing lower by over 0.02 eV. No other reconstruction was tried, whatever the real face does.", "method": {"r²SCAN+rVV10": "Plane-wave PAW in the DFT code, with a cutoff of 570 eV (the middle of a smooth one), 4 × 2 k-points shifted off Γ, Gaussian smearing of 0.15 eV extrapolated to zero, and a dipole correction. Spin is collinear, with a free moment. Each site and saddle is converged to 0.03 eV/Å on DFT's own forces, and each saddle's DFT curvature along its path is negative or nearly zero, unless a doubt says otherwise. Forces had an SCF tolerance of 1e-6 eV an atom, which is looser than the default. Each energy had the default, and the program's search for lower electronic states.", "PBEsol": "Converged in the same way at its own lattice constant (-0.1%), with a cutoff of 420 eV. Its points began at r²SCAN+rVV10's, and it had no search of its own for other sites or paths.", "RPBE": "Converged in the same way at its own lattice constant (+1.2%), with a cutoff of 420 eV. Its points began at r²SCAN+rVV10's, and it had no search of its own for other sites or paths.", "search": "The learned potential PET-OMat-S v1.0.0 and then PET-OMAD-S v1.0.0, corrected to this case's 193 r²SCAN+rVV10 points, proposed the structures. From 19 unlike places it found 5 sites and traced 5 paths between sites, and 5 exchanges with one surface atom, of which DFT followed the lowest if it came within about 0.6 eV of the hops. Every energy here is DFT's, but which sites a saddle joins, and the stability of each point in other directions, rest on that corrected potential. An exchange that DFT didn't follow can still end far below the adatom's lowest site.", "left_out": "The energies have no zero-point or thermal part, and no spin–orbit coupling. The cell is neutral, and the surface has no defects but those named."}, "known_errors": ["Against 5 measured barriers along steps, r²SCAN+rVV10's median error is 35% (0.27 eV), and against 10 measured Ehrlich–Schwoebel barriers it is 0.15 eV (120% of their mean size), with 0.68 eV the worst. PBEsol's are 39% and 136%, and RPBE's 30% and 98%. Always guessing the median measured value would err by 18% and 0.05 eV (44%), so both miss our marks. It was noticed afterwards that one measured descent probably counts from a trap at the step's brink. Counted so, r²SCAN+rVV10's median error falls to 0.10 eV (85%), which still misses. Real steps have kinks, at which descent can be easier. On flat faces, mostly of metals, r²SCAN+rVV10's barriers have a median error of 26% against 87 measurements, which misses our mark of 20%.", "Against 26 measured adsorption energies of metal atoms, nearly all on metals, r²SCAN+rVV10's median error is 26% (0.53 eV; always guessing the measured median gives 15%), and it binds too strongly in 21. That misses our mark of 10%.", "A harder search from other starts, begun on another potential, was made for 7 random cases of this sort (1 slower one had not ended, and may do worse). It changed none of 27 barriers by over 0.03 eV, and 1 more had a value in only one of the searches. Rearranged structures are only met by chance, and it met one over 0.1 eV below the usual search's lowest in none of those cases.", "In 4 random cases at steps, one more layer with a finer k-mesh and more vacuum changed barriers by a mean of 0.02 eV (4% of their mean size) and at most 0.05 eV, and adsorption energies by a mean of 0.01 eV (1% or less of their mean size) and at most 0.01 eV. It changed one case's Ehrlich–Schwoebel barriers by more, from +0.09 to -0.06 eV by a hop, and from -0.07 to -0.16 by exchange. Wider terraces weren't tried. "], "meanings": "An adsorption energy is from the clean slab and the free atom, and is negative where the atom binds. The terrace's hop runs along the step, between the first and second rows behind the edge's own. A barrier for descending counts from the lowest site at the brink, or from the terrace's if the brink has none. An Ehrlich–Schwoebel barrier is the descent's saddle less that of the terrace's hop. In an exchange the adatom takes the place of an atom of the edge, and pushes it out to the step's foot. Exchange on the terrace and along the foot isn't covered, though on some (100) faces it is the terrace's easier move.", "energies_eV": {"barrier for hopping on the terrace": {"r²SCAN+rVV10": 0.202, "PBEsol": 0.352, "RPBE": 0.232}, "barrier for hopping along the step's foot": {"r²SCAN+rVV10": 0.239, "PBEsol": 0.268, "RPBE": 0.219}, "barrier for descending by a hop": {"r²SCAN+rVV10": 0.501, "PBEsol": 0.452, "RPBE": 0.4}, "Ehrlich–Schwoebel barrier, by a hop": {"r²SCAN+rVV10": 0.424, "RPBE": 0.274}, "energy at the step's foot, from the terrace": {"r²SCAN+rVV10": -0.467}, "adsorption energy at the step's foot": {"r²SCAN+rVV10": -3.812, "PBEsol": -4.293, "RPBE": -3.323}}, "agreement_between_methods": ["The barrier for hopping along the step's foot spans 0.049 eV among these 3 methods, or 20% of their mean size.", "The adsorption energy at the step's foot spans 0.970 eV among these 3 methods, or 25% of their mean size.", "They agree on the sign of each energy that more than one of them gives."], "rates_per_second": {"about": "At 25, 100, 250 and 400 °C, for crossing one copy of that saddle from the site that its barrier counts from, by transition-state theory with no tunnelling or recrossing. Every method takes r²SCAN+rVV10's prefactors, which treat the adatom alone, on a held slab, as a quantum harmonic oscillator. The prefactors haven't been checked against measurements, and an error of 0.1 eV in a barrier changes a rate 49-fold at 25 °C and 5.6-fold at 400 °C.", "hopping on the terrace": {"prefactor": "2.7e12, 2.7e12, 2.7e12, 2.7e12 (from vibrations of 2.9, 2.9 and 5.4 THz at the site, and 3.0 and 5.6 THz across the saddle)", "r²SCAN+rVV10": "1.0e9, 5.0e9, 3.0e10, 8.2e10", "PBEsol": "3.0e6, 4.7e7, 1.1e9, 6.2e9", "RPBE": "3.2e8, 2.0e9, 1.6e10, 4.9e10", "fastest_over_slowest": "3.4e2, 1.1e2, 28, 13"}, "hopping along the step's foot": {"prefactor": "5.9e11, 5.9e11, 6.0e11, 6.0e11 (from vibrations of 0.9, 3.6 and 5.5 THz at the site, and 5.0 and 5.6 THz across the saddle)", "r²SCAN+rVV10": "5.4e7, 3.5e8, 3.0e9, 9.7e9", "PBEsol": "1.7e7, 1.4e8, 1.6e9, 5.9e9", "RPBE": "1.2e8, 6.5e8, 4.6e9, 1.4e10", "fastest_over_slowest": "6.7, 4.6, 3, 2.3"}, "descending by a hop": {"prefactor": "2.0e12, 2.0e12, 2.0e12, 2.0e12 (from vibrations of 2.5, 2.7 and 5.6 THz at the site, and 3.5 and 5.3 THz across the saddle)", "r²SCAN+rVV10": "6.7e3, 3.4e5, 2.9e7, 3.5e8", "PBEsol": "4.5e4, 1.5e6, 8.7e7, 8.1e8", "RPBE": "3.4e5, 7.8e6, 2.8e8, 2.0e9", "fastest_over_slowest": "51, 23, 9.4, 5.7"}}, "sites_and_saddles_in_r²SCAN+rVV10": {"terrace site": {"nearest_neighbours_A": "2 Os at 2.57, 1 Os at 2.59", "distance_beyond_the_edge's_row_A": -3.82, "height_over_the_edge's_row_A": 2.04, "most_displaced_atom_of_the_slab": "Os, by 0.06 Å", "adatom's_Bader_charge_e": 0.71, "adatom's_Hirshfeld_moment_muB": 3.93, "cell's_moment_muB": 3.7, "change_in_the_work_function_eV": -0.5, "atoms_around_the_adatom_A": "Cr 0.00 0.00 0.00; Os 1.41 -0.36 -2.12; Os -1.41 -0.36 -2.12; Os 0.00 2.05 -1.58; Os 0.00 -2.62 -2.66; Os 2.74 2.00 -1.62; Os -2.74 2.00 -1.62; Os 0.00 0.92 -3.98"}, "saddle on the terrace": {"energy_over_the_terrace_site_eV": 0.202, "nearest_neighbours_A": "1 Os at 2.55, 1 Os at 2.57, 1 Os at 2.96", "distance_beyond_the_edge's_row_A": -3.29, "height_over_the_edge's_row_A": 2.15, "most_displaced_atom_of_the_slab": "Os, by 0.04 Å", "adatom's_Bader_charge_e": 0.69, "adatom's_Hirshfeld_moment_muB": 4.2, "cell's_moment_muB": 4.2, "change_in_the_work_function_eV": -0.55, "adatom's_rough_share_of_the_motion_along_the_path": 0.99, "atoms_around_the_adatom_A": "Cr 0.00 0.00 0.00; Os 0.44 -0.85 -2.36; Os -0.96 1.54 -1.82; Os 1.78 1.50 -1.83; Os -2.31 -0.83 -2.35; Os 0.42 3.69 -1.36; Os 3.16 -0.82 -2.36"}, "site at the brink": {"energy_over_the_terrace_site_eV": 0.125, "nearest_neighbours_A": "1 Os at 2.59, 2 Os at 2.61", "distance_beyond_the_edge's_row_A": -1.49, "height_over_the_edge's_row_A": 2.09, "most_displaced_atom_of_the_slab": "Os, by 0.05 Å", "adatom's_Bader_charge_e": 0.67, "adatom's_Hirshfeld_moment_muB": 4.05, "cell's_moment_muB": 3.17, "change_in_the_work_function_eV": -0.55, "atoms_around_the_adatom_A": "Cr 0.00 0.00 0.00; Os 0.00 1.94 -1.71; Os 1.40 -0.30 -2.18; Os -1.40 -0.30 -2.18; Os 2.74 1.92 -1.70; Os -2.74 1.92 -1.70; Os 0.00 -2.60 -2.71; Os 0.00 0.96 -4.03"}, "saddle of the descent by a hop": {"energy_over_the_terrace_site_eV": 0.627, "nearest_neighbours_A": "2 Os at 2.46", "distance_beyond_the_edge's_row_A": 1.21, "height_over_the_edge's_row_A": 1.65, "most_displaced_atom_of_the_slab": "Os, by 0.09 Å", "adatom's_Bader_charge_e": 0.58, "adatom's_Hirshfeld_moment_muB": 4.0, "cell's_moment_muB": 3.13, "change_in_the_work_function_eV": -0.49, "adatom's_rough_share_of_the_motion_along_the_path": 1.0, "atoms_around_the_adatom_A": "Cr 0.00 0.00 0.00; Os -1.44 -0.79 -1.84; Os 1.44 -0.79 -1.84; Os 0.00 0.60 -3.61; Os 0.00 -2.99 -2.35; Os -1.37 2.87 -3.22; Os 1.37 2.87 -3.22; Os -2.73 0.60 -3.62; Os 2.73 0.60 -3.62"}, "site at the step's foot": {"energy_over_the_terrace_site_eV": -0.467, "nearest_neighbours_A": "1 Os at 2.59, 1 Os at 2.72, 1 Os at 2.73, 2 Os at 2.80", "distance_beyond_the_edge's_row_A": 2.45, "height_over_the_edge's_row_A": 0.08, "most_displaced_atom_of_the_slab": "Os, by 0.05 Å", "adatom's_Bader_charge_e": 0.75, "adatom's_Hirshfeld_moment_muB": 3.88, "cell's_moment_muB": 4.66, "change_in_the_work_function_eV": -0.2, "atoms_around_the_adatom_A": "Cr 0.00 0.00 0.00; Os 0.00 -0.99 -2.40; Os -1.38 1.33 -1.94; Os 1.39 1.32 -1.94; Os -1.37 -2.36 -0.60; Os 1.38 -2.36 -0.60; Os -2.73 -0.97 -2.36; Os 2.74 -0.97 -2.36; Os 0.00 3.64 -1.45"}, "saddle along the step's foot": {"energy_over_the_terrace_site_eV": -0.228, "nearest_neighbours_A": "1 Os at 2.47, 1 Os at 2.49, 2 Os at 2.93", "distance_beyond_the_edge's_row_A": 2.43, "height_over_the_edge's_row_A": 0.16, "most_displaced_atom_of_the_slab": "Os, by 0.07 Å", "adatom's_Bader_charge_e": 0.77, "adatom's_Hirshfeld_moment_muB": 3.76, "cell's_moment_muB": 4.09, "change_in_the_work_function_eV": -0.23, "adatom's_rough_share_of_the_motion_along_the_path": 0.99, "atoms_around_the_adatom_A": "Cr 0.00 0.00 0.00; Os 0.00 1.38 -2.05; Os 0.00 -2.40 -0.66; Os -1.37 -0.93 -2.42; Os 1.37 -0.93 -2.42; Os -2.73 -2.35 -0.68; Os 2.73 -2.35 -0.68; Os -2.73 1.35 -2.03; Os 2.73 1.35 -2.03"}}, "clean_surface": {"work_function_eV": {"r²SCAN+rVV10": 5.12, "PBEsol": 5.12, "RPBE": 4.86}}, "free_atom": {"moment_muB": {"r²SCAN+rVV10": 6.0, "PBEsol": 6.0, "RPBE": 6.0}}, "notes_on_the_results": {"doubts": ["The methods give the adatom unlike spins at its lowest site, with 3.9 μB in r²SCAN+rVV10, 2.6 μB in PBEsol and 3.4 μB in RPBE."]}, "run_times": ["r²SCAN+rVV10 relaxation of a bulk metal in the DFT code (2 atoms): 18 s on 8 vCPUs (AMD EPYC).", "r²SCAN+rVV10 relaxation of a clean slab (108 atoms): 79 s on one H100.", "search for sites and paths on the learned potential PET-OMat-S v1.0.0 (109 atoms): 474 s on 8 vCPUs (AMD EPYC).", "r²SCAN+rVV10 single points that steer the search in the DFT code, 7 runs (109 atoms): 26 to 78 s each on one H100.", "search for sites and paths on the learned potential PET-OMat-S v1.0.0, corrected to the DFT points so far, 3 runs (109 atoms): 356 to 8,882 s each on 8 vCPUs (AMD EPYC, Intel Xeon).", "r²SCAN+rVV10 points that settle a minimum, and its search for lower states, in the DFT code, 9 runs (109 atoms): 100 to 356 s each on one H100.", "r²SCAN+rVV10 points that settle a saddle, and its search for lower states, in the DFT code, 12 runs (109 atoms): 94 to 983 s each on one H100.", "search for sites and paths on the learned potential PET-OMat-S v1.0.0, corrected to the DFT points so far, 2 runs (109 atoms): 1,989 to 4,436 s each on 16 vCPUs (AMD EPYC).", "search for sites and paths on the learned potential PET-OMAD-S v1.0.0, corrected to the DFT points so far, 4 runs (109 atoms): 150 to 643 s each on 8 vCPUs (AMD EPYC, Intel Xeon).", "r²SCAN+rVV10 single point of a clean slab, with the search for lower states, in the DFT code (108 atoms): 69 s on one H100.", "r²SCAN+rVV10 states of a free atom in the DFT code (1 atoms): 37 s on 8 vCPUs (AMD EPYC).", "r²SCAN+rVV10 single points for the adatom's vibrations in the DFT code, 6 runs (109 atoms): 74 to 109 s each on one H100.", "PBEsol relaxation of a bulk metal in the DFT code (2 atoms): 9 s on 8 vCPUs (AMD EPYC).", "PBEsol relaxation of a clean slab, 2 runs (108 atoms): 11 to 28 s each on one H100.", "PBEsol single point of a clean slab, with the search for lower states, in the DFT code (108 atoms): 27 s on one H100.", "PBEsol states of a free atom in the DFT code (1 atoms): 10 s on 8 vCPUs (AMD EPYC).", "PBEsol points that settle a minimum, and its search for lower states, in the DFT code, 3 runs (109 atoms): 84 to 89 s each on one H100.", "PBEsol points that settle a saddle, and its search for lower states, in the DFT code, 3 runs (109 atoms): 65 to 163 s each on one H100.", "RPBE relaxation of a bulk metal in the DFT code (2 atoms): 9 s on 8 vCPUs (AMD EPYC).", "RPBE relaxation of a clean slab, 2 runs (108 atoms): 10 to 28 s each on one H100.", "RPBE single point of a clean slab, with the search for lower states, in the DFT code (108 atoms): 32 s on one H100.", "RPBE states of a free atom in the DFT code (1 atoms): 10 s on 8 vCPUs (AMD EPYC).", "RPBE points that settle a minimum, and its search for lower states, in the DFT code, 3 runs (109 atoms): 59 to 68 s each on one H100.", "RPBE points that settle a saddle, and its search for lower states, in the DFT code, 3 runs (109 atoms): 56 to 85 s each on one H100."]}